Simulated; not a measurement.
{"formula": "Tl2SrCrCl6", "space_group": "P-1", "property": "effective masses", "method": {"name": "r²SCAN+U+rVV10 without spin–orbit coupling or phonons, as the bare bands' conductivity masses, averaged over each edge's carriers at 300 K", "program": "The DFT code and BoltzTraP2 26.3.1"}, "notes": ["A carrier's mass is the harmonic mean over directions.", "The distance to the next band is the least at one k-point, among the states within 0.1 eV of the edge.", "A density-of-states mass is that of one band with both spins which would hold as many carriers.", "The moments are held in their order, which a real crystal may have lost at 300 K. Another order, even of nearly the same energy, can halve or double a heavy mass.", "Values are capped at 50 mₑ. A heavier mass is only rough, and the interpolation's noise can make it far too light.", "These masses can depend strongly on the U, and with the same U two codes differed by a quarter in one of our tests. Real carriers in such a crystal may hop as small polarons, which are left out.", "Coordinates of k are in the reciprocal axes of the conventional cell.", "The remaining notes are on the crystal's structure and ground state.", "In our tests on five chlorides and bromides, the gap in r²SCAN with a U was up to 1.5 eV too narrow.", "r²SCAN+U+rVV10 can choose the wrong magnetic order, or give one to a crystal that really has none."], "caution": "Some of these results are doubtful; see the notes after them.", "structure": {"cell": {"a": 7.102, "b": 7.12, "c": 7.392, "alpha": 118.49, "beta": 116.92, "gamma": 90.33}, "sites": [["Tl", "2i", 0.2702, 0.7372, 0.5003], ["Sr", "1a", 0, 0, 0], ["Cr", "1e", 0.5, 0.5, 0], ["Cl", "2i", 0.1826, 0.3252, 0.9611], ["Cl", "2i", 0.2827, 0.2909, 0.5041], ["Cl", "2i", 0.3506, 0.8053, 0.0144]], "relaxed_in": "r²SCAN+U+rVV10 (U = 1 eV on Cr)", "starting_structure": "a calculated one from the Alexandria database"}, "values": {"electron_mass_mₑ": 3.4, "electron_masses_by_direction_mₑ": {"along [1−10]": 2.1, "at 2° from [110]": 2.4, "normal to the ab plane": "over 50"}, "electron_density_of_states_mass_mₑ": 3.1, "effective_density_of_conduction_states_at_300_K_per_cm3": 1.4e+20, "conduction_bottom_at": "Γ", "distance_to_the_next_conduction_band_of_its_spin_eV": 0.7, "distance_to_the_conduction_bottom_of_the_other_spin_eV": 0.67, "hole_mass_mₑ": 2.9, "hole_masses_by_direction_mₑ": {"normal to the ab plane": 1.1, "at 3° from [1−10]": 19, "at 3° from [110]": 33}, "hole_density_of_states_mass_mₑ": 4.4, "effective_density_of_valence_states_at_300_K_per_cm3": 2.3e+20, "valence_top_at": "zone-boundary point k = (0.5, 0, 0)", "distance_to_the_next_valence_band_of_its_spin_eV": 0.9, "distance_to_the_valence_top_of_the_other_spin_eV": 2.0}, "ground_state": {"method": "r²SCAN+U+rVV10", "program": "dft", "energy_above_hull_meV_per_atom": 52, "magnetic_order": "ferromagnetic", "kind_of_order_is_decided_in_this_method": false}, "notes_on_the_results": {"notes": ["Electrons, whose edge lies at Γ: 2.12 mₑ along [1−10], 2.44 at 2° from [110] and 82 normal to the ab plane, with a harmonic mean of 3.36. Their density-of-states mass, that of one band with both spins which would hold as many carriers as all their valleys do, is 3.13 mₑ. At the edge's own wavevector, the next band of its spin lies 2.64 eV higher. Among the states within 0.1 eV of the edge, that vertical distance falls to about 0.70 eV. The other spin's edge lies about 0.67 eV higher.", "HSE06 puts the conduction bottom at zone-boundary point k = (0.5, 0.5, −0.5), so the electrons' masses may differ from these.", "The gap of these bands, 1.55 eV, is well under HSE06's, 3.15, but HSE06 can overstate the gaps of such compounds, so either may be the nearer.", "The remaining notes are on the crystal's structure and ground state.", "The magnetic order is undecided, since the lowest states are too close to rank with confidence. The spins lie 7.1 Å or more apart and hardly couple, so they would be paramagnetic at all but the lowest temperatures."], "on_the_method": {"known_error": "We have no test on magnets or on bands as narrow as its electrons', whose masses depend strongly on the functional and the U, and whose real carriers often hop as small polarons."}}, "run_times": {"this_property": ["r²SCAN+U+rVV10 single point with band energies, 5 runs (10 atoms, 180 k-points, spin-polarised): from 38 s (bands at 106 k-points) to 60 s (bands at 320 k-points) on 16 vCPUs (Intel Xeon), summing to 4.0 min.", "BoltzTraP2, band interpolation and Boltzmann transport (10 atoms, 2 bands, 640 irreducible k-points): 10 s on 4 vCPUs (AMD EPYC).", "Together these used 65 vCPU-minutes."]}}